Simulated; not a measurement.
{"formula": "Cs3NpO4(OH)2·3H2O", "space_group": "C2/c", "property": "effective masses", "method": {"name": "r²SCAN without spin–orbit coupling or phonons, as the bare bands' conductivity masses, averaged over each edge's carriers at 300 K", "program": "The DFT code and BoltzTraP2 26.3.1"}, "notes": ["A carrier's mass is the harmonic mean over directions.", "The distance to the next band is the least at one k-point, among the states within 0.1 eV of the edge.", "A density-of-states mass gives the effective density of states at 300 K, and can lie under the conductivity mass where a band isn't parabolic.", "Values are capped at 50 mₑ. A heavier mass is only rough, and the interpolation's noise can make it far too light.", "In reality an actinide's 5f bands are much changed by spin–orbit coupling and by correlation, which are left out, so the figures for any edge that is made of them are only a rough guide.", "Coordinates of k are in the reciprocal axes of the conventional cell.", "The remaining notes are on the crystal's structure and ground state.", "Where empty 5f levels set the gap, that in r²SCAN can be far narrower than a hybrid functional's, and we haven't tested it against measurement.", "With spin–orbit coupling a gap in r²SCAN is usually too narrow, so it needn't be nearer the real one than the gap without."], "caution": "Some of these results are doubtful; see the notes after them.", "structure": {"cell": {"a": 12.582, "b": 11.5, "c": 8.035, "beta": 92.24}, "sites": [["Cs", "4e", 0, 0.0633, 0.25], ["Cs", "8f", 0.1993, 0.4089, 0.4539], ["Np", "4c", 0.25, 0.25, 0], ["O", "4e", 0, 0.5193, 0.25], ["O", "8f", 0.0715, 0.1839, 0.5817], ["O", "8f", 0.0784, 0.3436, 0.9929], ["O", "8f", 0.186, 0.1238, 0.8817], ["O", "8f", 0.2215, 0.1797, 0.2037], ["H", "8f", 0.0139, 0.2424, 0.5647], ["H", "8f", 0.0303, 0.4275, 0.838], ["H", "8f", 0.0592, 0.385, 0.0921], ["H", "8f", 0.097, 0.186, 0.6975]], "relaxed_in": "r²SCAN", "starting_structure": "a calculated one from the Materials Project"}, "values": {"electron_mass_mₑ": "over 50", "electron_masses_by_direction_mₑ": {"along [101]": "over 50", "along b": "over 50", "at 24° from [10−1]": "over 50"}, "electron_density_of_states_mass_mₑ": 40, "effective_density_of_conduction_states_at_300_K_per_cm3": 6.3e+21, "conduction_bottom_at": "zone-boundary point k = (1, 0, 0)", "distance_to_the_next_conduction_band_eV": 0.0, "hole_mass_mₑ": 20, "hole_masses_by_direction_mₑ": {"at 14° from the normal to the ab plane": 10, "at 14° from a": 24, "along b": "over 50"}, "hole_density_of_states_mass_mₑ": 16, "effective_density_of_valence_states_at_300_K_per_cm3": 1.6e+21, "valence_top_at": "zone-boundary point k = (0.5, 0.5, −0.5)", "distance_to_the_next_valence_band_eV": 0.0}, "ground_state": {"method": "r²SCAN", "program": "dft", "energy_above_hull_meV_per_atom": 0, "magnetic_order": "none"}, "notes_on_the_results": {"notes": ["The conduction band comes within 0.02 eV of its bottom at the zone-boundary point k = (0.5, 0.5, −0.5) too.", "Electrons, whose edge lies at the zone-boundary point k = (1, 0, 0): 6400 mₑ along [101], 8200 along b and 15000 at 24° from [10−1], with a harmonic mean of 8600. Their band comes within 0.02 eV of that edge at the zone-boundary point k = (0.5, 0.5, −0.5), where the gap counts as direct. Their density-of-states mass, with all bands and valleys, is 40.0 mₑ. Two bands meet at the edge, to within 5 meV.", "Holes, whose edge lies at the zone-boundary point k = (0.5, 0.5, −0.5): 10.5 mₑ at 14° from the normal to the ab plane, 23.5 at 14° from a and 110 along b, with a harmonic mean of 20.4. Their density-of-states mass, with all bands and valleys, is 15.7 mₑ. At the edge's own wavevector, the next band lies 0.05 eV lower. Among the states within 0.1 eV of the edge, that vertical distance falls to zero.", "With spin–orbit coupling the conduction bottom is at Γ, so the electrons' masses may differ from these.", "The gap of these bands, 1.93 eV, is well under HSE06's with spin–orbit coupling, 3.40, so their edges may be other states than the real ones, or have other shapes."], "on_the_method": {"known_error": "We have no test on bands as narrow as its electrons' and holes', whose masses depend strongly on the functional, and whose real carriers often hop as small polarons."}}, "run_times": {"this_property": ["r²SCAN single point with band energies, 4 runs (42 atoms, 16 k-points): from 21 s (bands at 32 k-points) to 93 s (bands at 320 k-points) on 16 vCPUs (AMD EPYC), summing to 4.3 min.", "r²SCAN single point with band energies (42 atoms, 16 k-points, bands at 1 k-point): 33 s on 4 vCPUs (AMD EPYC).", "BoltzTraP2, band interpolation and Boltzmann transport (42 atoms, 8 bands, 160 irreducible k-points): 5 s on 4 vCPUs (AMD EPYC).", "Together these used 72 vCPU-minutes."]}}